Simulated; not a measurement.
{"formula": "Sr4Fe4O11", "space_group": "Cmmm", "property": "shifts of the vibrations at Γ with pressure", "method": {"name": "harmonic modes at Γ, from force constants by displacements in r²SCAN+U, in cells with 2% less and more volume, with the shape and atoms relaxed, in the same magnetic order", "program": "The DFT code, with our own scripts for the modes and their slopes", "known_error": "We haven't tested a magnet's slopes against measurement, but in 14 insulators without moments, half of 62 measured slopes, all under 10 cm⁻¹ per GPa, were met within 0.4."}, "notes": ["A Grüneisen parameter is −d ln ν/d ln V, and a slope is that times the frequency over the bulk modulus, both at zero pressure and 0 K.", "In our tests, two codes' Grüneisen parameters differed by up to 0.15 for lines above 170 cm⁻¹, and mostly by up to 0.4 for those from 90 to 150, and none under 90 was compared. For a line near 90 cm⁻¹ that pressure softens fast, they were −5.9 and −4.4.", "Polar modes are taken at their transverse frequencies.", "The remaining notes are on the crystal's structure and ground state.", "In our tests on oxides, the gap in r²SCAN with a U missed measured ones by 0.5 eV on average, and was about as often too wide as too narrow.", "r²SCAN+U can choose the wrong magnetic order, or give one to a crystal that really has none."], "caution": "Some of these results are doubtful; see the notes after them.", "values": {"highest_mode_slope_cm-1_per_GPa": 7.0, "highest_mode_gruneisen_parameter": 1.51, "least_gruneisen_parameter_of_modes_from_50_cm-1": 0.68, "modes": [{"frequency_cm-1": 78, "symmetry": "B3u", "allowed_in": "infrared", "gruneisen_parameter": 4.2, "slope_cm-1_per_GPa": 2.2, "kinetic_energy_and_motion": "Sr 91%"}, {"frequency_cm-1": 104, "symmetry": "B2u", "allowed_in": "infrared", "gruneisen_parameter": 1.9, "slope_cm-1_per_GPa": 1.3, "kinetic_energy_and_motion": "Sr 84%"}, {"frequency_cm-1": 109, "symmetry": "B1u", "allowed_in": "infrared", "gruneisen_parameter": 1.9, "slope_cm-1_per_GPa": 1.4, "kinetic_energy_and_motion": "Sr 84%"}, {"frequency_cm-1": 115, "symmetry": "B3g", "allowed_in": "Raman", "gruneisen_parameter": 2.3, "slope_cm-1_per_GPa": 1.8, "kinetic_energy_and_motion": "Sr 57%, O 43%"}, {"frequency_cm-1": 121, "symmetry": "B3u", "allowed_in": "infrared", "gruneisen_parameter": 3.0, "slope_cm-1_per_GPa": 2.5, "kinetic_energy_and_motion": "Sr 83%"}, {"frequency_cm-1": 127, "symmetry": "B1u", "allowed_in": "infrared", "gruneisen_parameter": 2.9, "slope_cm-1_per_GPa": 2.5, "kinetic_energy_and_motion": "Sr 81%"}, {"frequency_cm-1": 131, "symmetry": "B2u", "allowed_in": "infrared", "gruneisen_parameter": 2.1, "slope_cm-1_per_GPa": 1.8, "kinetic_energy_and_motion": "Sr 80%"}, {"frequency_cm-1": 134, "symmetry": "Ag", "allowed_in": "Raman", "gruneisen_parameter": 1.9, "slope_cm-1_per_GPa": 1.7, "kinetic_energy_and_motion": "Sr 95%"}, {"frequency_cm-1": 135, "symmetry": "B1g", "allowed_in": "Raman", "gruneisen_parameter": 2.2, "slope_cm-1_per_GPa": 2.0, "kinetic_energy_and_motion": "Sr 92%"}, {"frequency_cm-1": 145, "symmetry": "B3g", "allowed_in": "Raman", "gruneisen_parameter": 2.1, "slope_cm-1_per_GPa": 2.0, "kinetic_energy_and_motion": "O 61%, Sr 39%"}, {"frequency_cm-1": 165, "symmetry": "B3u", "allowed_in": "infrared", "gruneisen_parameter": 2.8, "slope_cm-1_per_GPa": 3.1, "kinetic_energy_and_motion": "Sr 56%, Fe 28%, O 16%"}, {"frequency_cm-1": 172, "symmetry": "B1u", "allowed_in": "infrared", "gruneisen_parameter": 2.03, "slope_cm-1_per_GPa": 2.4, "kinetic_energy_and_motion": "Sr 58%, Fe 24%, O 18%"}, {"frequency_cm-1": 174, "symmetry": "B2g", "allowed_in": "Raman", "gruneisen_parameter": 2.69, "slope_cm-1_per_GPa": 3.1, "kinetic_energy_and_motion": "O 71%, Fe 29%"}, {"frequency_cm-1": 174, "symmetry": "Au", "allowed_in": "neither Raman nor infrared", "gruneisen_parameter": 1.76, "slope_cm-1_per_GPa": 2.1, "kinetic_energy_and_motion": "O 87%"}, {"frequency_cm-1": 180, "symmetry": "B2u", "allowed_in": "infrared", "gruneisen_parameter": 2.16, "slope_cm-1_per_GPa": 2.6, "kinetic_energy_and_motion": "Sr 53%, Fe 33%"}, {"frequency_cm-1": 181, "symmetry": "B1u", "allowed_in": "infrared", "gruneisen_parameter": 2.13, "slope_cm-1_per_GPa": 2.6, "kinetic_energy_and_motion": "O 87%"}, {"frequency_cm-1": 184, "symmetry": "B3g", "allowed_in": "Raman", "gruneisen_parameter": 2.13, "slope_cm-1_per_GPa": 2.6, "kinetic_energy_and_motion": "O 97%"}, {"frequency_cm-1": 215, "symmetry": "Au", "allowed_in": "neither Raman nor infrared", "gruneisen_parameter": 3.08, "slope_cm-1_per_GPa": 4.5, "kinetic_energy_and_motion": "Fe 69%, O 31%"}, {"frequency_cm-1": 217, "symmetry": "B3u", "allowed_in": "infrared", "gruneisen_parameter": 0.82, "slope_cm-1_per_GPa": 1.2, "kinetic_energy_and_motion": "Fe 91%"}, {"frequency_cm-1": 220, "symmetry": "B2u", "allowed_in": "infrared", "gruneisen_parameter": 2.48, "slope_cm-1_per_GPa": 3.7, "kinetic_energy_and_motion": "O 77%"}, {"frequency_cm-1": 227, "symmetry": "Ag", "allowed_in": "Raman", "gruneisen_parameter": 1.65, "slope_cm-1_per_GPa": 2.5, "kinetic_energy_and_motion": "O 76%, Fe 21%"}, {"frequency_cm-1": 238, "symmetry": "B1u", "allowed_in": "infrared", "gruneisen_parameter": 2.63, "slope_cm-1_per_GPa": 4.2, "kinetic_energy_and_motion": "Fe 49%, O 38%; stretches Fe–O"}, {"frequency_cm-1": 240, "symmetry": "B2u", "allowed_in": "infrared", "gruneisen_parameter": 3.3, "slope_cm-1_per_GPa": 5.3, "kinetic_energy_and_motion": "O 47%, Fe 44%; stretches Fe–O"}, {"frequency_cm-1": 246, "symmetry": "Au", "allowed_in": "neither Raman nor infrared", "gruneisen_parameter": 1.87, "slope_cm-1_per_GPa": 3.1, "kinetic_energy_and_motion": "O 83%, Fe 17%"}, {"frequency_cm-1": 250, "symmetry": "B1g", "allowed_in": "Raman", "gruneisen_parameter": 2.09, "slope_cm-1_per_GPa": 3.5, "kinetic_energy_and_motion": "O 57%, Fe 41%"}, {"frequency_cm-1": 261, "symmetry": "B1u", "allowed_in": "infrared", "gruneisen_parameter": 1.15, "slope_cm-1_per_GPa": 2.0, "kinetic_energy_and_motion": "O 84%"}, {"frequency_cm-1": 265, "symmetry": "B3u", "allowed_in": "infrared", "gruneisen_parameter": 1.47, "slope_cm-1_per_GPa": 2.6, "kinetic_energy_and_motion": "Fe 75%, Sr 22%"}, {"frequency_cm-1": 272, "symmetry": "B2g", "allowed_in": "Raman", "gruneisen_parameter": 1.31, "slope_cm-1_per_GPa": 2.4, "kinetic_energy_and_motion": "O 92%"}, {"frequency_cm-1": 274, "symmetry": "B1g", "allowed_in": "Raman", "gruneisen_parameter": 1.23, "slope_cm-1_per_GPa": 2.3, "kinetic_energy_and_motion": "O 87%"}, {"frequency_cm-1": 303, "symmetry": "B2u", "allowed_in": "infrared", "gruneisen_parameter": 1.35, "slope_cm-1_per_GPa": 2.8, "kinetic_energy_and_motion": "O 80%"}, {"frequency_cm-1": 326, "symmetry": "B3u", "allowed_in": "infrared", "gruneisen_parameter": 0.81, "slope_cm-1_per_GPa": 1.8, "kinetic_energy_and_motion": "O 56%, Fe 44%"}, {"frequency_cm-1": 338, "symmetry": "Ag", "allowed_in": "Raman", "gruneisen_parameter": 0.68, "slope_cm-1_per_GPa": 1.5, "kinetic_energy_and_motion": "Fe 60%, O 39%"}, {"frequency_cm-1": 339, "symmetry": "B2u", "allowed_in": "infrared", "gruneisen_parameter": 1.73, "slope_cm-1_per_GPa": 4.0, "kinetic_energy_and_motion": "O 52%, Fe 48%"}, {"frequency_cm-1": 343, "symmetry": "B3g", "allowed_in": "Raman", "gruneisen_parameter": 1.23, "slope_cm-1_per_GPa": 2.8, "kinetic_energy_and_motion": "O 100%"}, {"frequency_cm-1": 345, "symmetry": "B1u", "allowed_in": "infrared", "gruneisen_parameter": 1.04, "slope_cm-1_per_GPa": 2.4, "kinetic_energy_and_motion": "O 98%"}, {"frequency_cm-1": 364, "symmetry": "B2g", "allowed_in": "Raman", "gruneisen_parameter": 0.85, "slope_cm-1_per_GPa": 2.1, "kinetic_energy_and_motion": "O 58%, Fe 42%"}, {"frequency_cm-1": 395, "symmetry": "B1u", "allowed_in": "infrared", "gruneisen_parameter": 0.84, "slope_cm-1_per_GPa": 2.2, "kinetic_energy_and_motion": "O 49%, Fe 48%"}, {"frequency_cm-1": 398, "symmetry": "B2u", "allowed_in": "infrared", "gruneisen_parameter": 1.07, "slope_cm-1_per_GPa": 2.9, "kinetic_energy_and_motion": "Fe 50%, O 47%"}, {"frequency_cm-1": 413, "symmetry": "B1g", "allowed_in": "Raman", "gruneisen_parameter": 0.91, "slope_cm-1_per_GPa": 2.5, "kinetic_energy_and_motion": "O 76%, Fe 23%"}, {"frequency_cm-1": 417, "symmetry": "B3u", "allowed_in": "infrared", "gruneisen_parameter": 0.95, "slope_cm-1_per_GPa": 2.7, "kinetic_energy_and_motion": "O 98%"}, {"frequency_cm-1": 421, "symmetry": "B2u", "allowed_in": "infrared", "gruneisen_parameter": 1.01, "slope_cm-1_per_GPa": 2.9, "kinetic_energy_and_motion": "O 60%, Fe 38%"}, {"frequency_cm-1": 432, "symmetry": "B3g", "allowed_in": "Raman", "gruneisen_parameter": 2.56, "slope_cm-1_per_GPa": 7.4, "kinetic_energy_and_motion": "O 100%; stretches Fe–O"}, {"frequency_cm-1": 434, "symmetry": "Ag", "allowed_in": "Raman", "gruneisen_parameter": 0.75, "slope_cm-1_per_GPa": 2.2, "kinetic_energy_and_motion": "O 85%"}, {"frequency_cm-1": 469, "symmetry": "B1g", "allowed_in": "Raman", "gruneisen_parameter": 2.97, "slope_cm-1_per_GPa": 9.4, "kinetic_energy_and_motion": "O 88%; stretches Fe–O"}, {"frequency_cm-1": 476, "symmetry": "Ag", "allowed_in": "Raman", "gruneisen_parameter": 0.95, "slope_cm-1_per_GPa": 3.1, "kinetic_energy_and_motion": "O 99%"}, {"frequency_cm-1": 480, "symmetry": "Au", "allowed_in": "neither Raman nor infrared", "gruneisen_parameter": 2.22, "slope_cm-1_per_GPa": 7.2, "kinetic_energy_and_motion": "O 99%; stretches Fe–O"}, {"frequency_cm-1": 518, "symmetry": "B2g", "allowed_in": "Raman", "gruneisen_parameter": 2.25, "slope_cm-1_per_GPa": 7.8, "kinetic_energy_and_motion": "O 79%, Fe 21%; stretches Fe–O"}, {"frequency_cm-1": 548, "symmetry": "B3u", "allowed_in": "infrared", "gruneisen_parameter": 2.46, "slope_cm-1_per_GPa": 9.1, "kinetic_energy_and_motion": "O 95%; stretches Fe–O"}, {"frequency_cm-1": 557, "symmetry": "B3u", "allowed_in": "infrared", "gruneisen_parameter": 2.28, "slope_cm-1_per_GPa": 8.5, "kinetic_energy_and_motion": "O 96%; stretches Fe–O"}, {"frequency_cm-1": 575, "symmetry": "B1u", "allowed_in": "infrared", "gruneisen_parameter": 1.73, "slope_cm-1_per_GPa": 6.7, "kinetic_energy_and_motion": "O 81%, Fe 18%; stretches Fe–O"}, {"frequency_cm-1": 586, "symmetry": "B2u", "allowed_in": "infrared", "gruneisen_parameter": 1.72, "slope_cm-1_per_GPa": 6.8, "kinetic_energy_and_motion": "O 83%, Fe 16%; stretches Fe–O"}, {"frequency_cm-1": 610, "symmetry": "Ag", "allowed_in": "Raman", "gruneisen_parameter": 1.4, "slope_cm-1_per_GPa": 5.7, "kinetic_energy_and_motion": "O 100%; stretches Fe–O"}, {"frequency_cm-1": 693, "symmetry": "B3u", "allowed_in": "infrared", "gruneisen_parameter": 0.91, "slope_cm-1_per_GPa": 4.2, "kinetic_energy_and_motion": "O 96%; stretches Fe–O"}, {"frequency_cm-1": 693, "symmetry": "B1g", "allowed_in": "Raman", "gruneisen_parameter": 1.51, "slope_cm-1_per_GPa": 7.0, "kinetic_energy_and_motion": "O 91%; stretches Fe–O"}], "bulk_modulus_GPa": 149, "percent_change_of_axes_for_1_percent_of_volume": {"a": 0.42, "b": 0.28, "c": 0.31}}, "structure": {"cell": {"a": 7.689, "b": 10.996, "c": 5.48}, "sites": [["Sr", "2a", 0, 0, 0], ["Sr", "2b", 0.5, 0, 0], ["Sr", "4j", 0, 0.2589, 0.5], ["Fe", "4e", 0.25, 0.25, 0], ["Fe", "4h", 0.2529, 0, 0.5], ["O", "2c", 0.5, 0, 0.5], ["O", "4i", 0, 0.271, 0], ["O", "16r", 0.2237, 0.1195, 0.2628]], "relaxed_in": "r²SCAN+U (U = 2.5 eV on Fe)", "starting_structure": "a measured one from the Crystallography Open Database"}, "ground_state": {"method": "r²SCAN+U", "program": "dft", "energy_above_hull_meV_per_atom": 0, "magnetic_order": "antiferromagnetic"}, "notes_on_the_results": {"notes": ["Those differ slightly, which adds to the error of any difference between the runs, and can by itself fail a check.", "A separate calculation of its harmonic spectrum, by frozen waves, found no imaginary mode at its own wavevectors."]}, "run_times": {"this_property": ["r²SCAN+U relaxation in a fixed cell, 6 runs (38 atoms, 96 k-points, spin-polarised): from 29 s (1 step) to 64 s (3 steps) on 16 vCPUs (AMD EPYC), summing to 4.8 min.", "r²SCAN+U finite-difference Γ-point phonons with their ground state (38 atoms, 48 k-points, spin-polarised): 46 min on 16 vCPUs (AMD EPYC).", "r²SCAN+U finite-difference Γ-point phonons with their ground state, 2 runs (38 atoms, 48 k-points, spin-polarised): 9.8 to 12 min each on 16 vCPUs (AMD EPYC).", "Together these used 19 vCPU-hours."]}}